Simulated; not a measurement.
{"formula": "Nb6MoPt", "space_group": "I4/mmm", "property": "Bader charges", "method": {"name": "r²SCAN, with Bader's analysis of the density", "program": "our DFT code", "known_error": "In our tests on over 100 crystals, our DFT code's and VASP's mean charges of an element differed by 0.01 e in the median, and by about 0.3 e at most, in perchlorates, where our DFT code's match a calculation with all the electrons."}, "notes": ["Sites are numbered by element in the order of the structure's list, and are given only where an element's atoms differ by 0.05 e or more.", "A Bader charge is not an oxidation state: in a salt it's usually smaller, and in an alloy it also counts how the atoms share the space.", "Our own script averages the atoms' charges, and gives any maximum of the density on a bond between two like atoms of a non-metal or metalloid to those atoms.", "Electrons between the atoms, as in an electride, count as an atom's unless the density has a maximum there.", "The values leave out spin–orbit coupling."], "values": {"mean_charges_e": {"Nb": 0.37, "Mo": -0.45, "Pt": -1.76}, "charges_of_unlike_sites_e": {"Nb1": 0.07, "Nb2": 0.52}, "mean_basin_volumes_Å3": {"Nb": 16.3, "Mo": 18.4, "Pt": 22.4}}, "structure": {"cell": {"a": 4.6, "c": 13.084}, "sites": [["Nb", "4e", 0, 0, 0.2477], ["Nb", "8g", 0, 0.5, 0.1241], ["Mo", "2a", 0, 0, 0], ["Pt", "2b", 0, 0, 0.5]], "relaxed_in": "r²SCAN", "starting_structure": "a calculated one from the Alexandria database"}, "ground_state": {"method": "r²SCAN", "program": "our DFT code", "energy_above_hull_meV_per_atom": 75, "magnetic_order": "none"}, "run_times": {"this_property": ["Our DFT code, r²SCAN single point with Bader charges (8 atoms, 800 k-points): 49 s on 4 vCPUs (Intel Xeon)."]}}